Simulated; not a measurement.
{"formula": "Mg3ReH7", "space_group": "P6_3/mmc", "property": "lattice thermal conductivity", "of": {"temperature_K": 300}, "method": {"name": "harmonic phonons by finite displacements in r²SCAN", "program": "Our DFT code for the forces and phonopy 4.13 for the interpolation, with our own scripts for the force constants and sums", "known_error": "In our tests of r²SCAN, 11 of 136 crystals with a measured structure had an imaginary mode, and in 7 crystals whose lowest mode was at 20i to 73i cm⁻¹, VASP's lay within 9 cm⁻¹ of it."}, "notes": ["The values leave out spin–orbit coupling.", "The remaining notes are on the crystal's structure and ground state.", "The gap in r²SCAN is typically 20 to 30% too narrow, by our tests."], "caution": "Some of these results are doubtful; see the notes after them.", "values": {"conductivity_W_per_m_K": null}, "structure": {"cell": {"a": 4.822, "c": 10.553}, "sites": [["Mg", "2b", 0, 0, 0.25], ["Mg", "4f", "1/3", "2/3", 0.0686], ["Re", "2a", 0, 0, 0], ["H", "2c", "1/3", "2/3", 0.25], ["H", "12k", 0.1685, 0.337, 0.5981]], "relaxed_in": "r²SCAN", "starting_structure": "a calculated one from the Materials Project"}, "ground_state": {"method": "r²SCAN", "program": "our DFT code", "energy_above_hull_meV_per_atom": 0, "magnetic_order": "none"}, "notes_on_the_results": {"notes": ["No conductivity was calculated, since the Boltzmann equation needs every phonon to be real.", "There are imaginary modes at 4 of the 4 wavevectors that were calculated. The lowest calculated mode is 119i cm⁻¹ at Γ. It has 100% of its kinetic energy on H, and moves the atoms mostly perpendicular to c. H moves furthest. So the crystal would distort at 0 K, unless zero-point motion prevents it. Heat can make such a structure stable, which harmonic phonons can't show."]}, "run_times": {"this_property": ["Our DFT code, r²SCAN single point (22 atoms, 144 k-points): 9 s on 4 vCPUs (AMD EPYC).", "Our DFT code, r²SCAN single point, 38 runs: from 8 s (22 atoms, 144 k-points) to 23 s (44 atoms, 72 k-points) on 16 vCPUs (AMD EPYC), summing to 10 min.", "Our DFT code, r²SCAN DFPT permittivity and Born charges with their ground state (22 atoms, 75 k-points, further k-points of its own for the field's response): 13 s on 16 vCPUs (AMD EPYC).", "phonopy, phonon spectrum and thermal properties from given force constants (22 atoms): 5 s on 4 vCPUs (AMD EPYC).", "phonopy, phonon density of states from given force constants (22 atoms): 3 s on 4 vCPUs (AMD EPYC).", "Together these used 2.8 vCPU-hours."]}}